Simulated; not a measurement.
{"formula": "Na4Sr2SiP4", "space_group": "Cc", "property": "electric field gradients and quadrupole couplings", "method": {"name": "r²SCAN", "program": "dft", "known_error": "In our tests on 74 crystals, 83 quadrupole couplings of various elements lay typically 10% from the measured ones, and within 25% four times in five, though small ones can be far off."}, "notes": ["The gradients are for atoms at rest. Vzz is the tensor's principal value of largest size. A coupling is the size of eQVzz/h, for the isotope's tabulated quadrupole moment Q (Stone, IAEA, INDC(NDS)-0833, 2021). A site's number counts its element's sites in the structure's order.", "The remaining notes are on the crystal's structure and ground state.", "The gap in r²SCAN is typically 20 to 30% too narrow, by our tests."], "caution": "Some of these results are doubtful; see the notes after them.", "values": {"sites": {"Na1": {"Vzz_1e21_V_per_m2": -0.97, "asymmetry": 0.73, "Vzz_axis": "at 14° to its shortest bond (to P)", "isotope": "23Na", "quadrupole_coupling_size_MHz": 2.45, "highest_NQR_line_MHz": 1.33}, "Na2": {"Vzz_1e21_V_per_m2": 0.79, "asymmetry": 0.58, "Vzz_axis": "towards a neighbouring P", "isotope": "23Na", "quadrupole_coupling_size_MHz": 2.0, "highest_NQR_line_MHz": 1.05}, "Na3": {"Vzz_1e21_V_per_m2": -0.52, "asymmetry": 0.74, "Vzz_axis": "at 27° to its shortest bond (to P)", "isotope": "23Na", "quadrupole_coupling_size_MHz": 1.3, "highest_NQR_line_MHz": 0.708}, "Na4": {"Vzz_1e21_V_per_m2": 0.86, "asymmetry": 0.45, "Vzz_axis": "towards a neighbouring P", "isotope": "23Na", "quadrupole_coupling_size_MHz": 2.16, "highest_NQR_line_MHz": 1.12}, "Sr1": {"Vzz_1e21_V_per_m2": -4.95, "asymmetry": 0.96, "isotope": "87Sr", "quadrupole_coupling_size_MHz": 36.5, "highest_NQR_line_MHz": 5.6}, "Sr2": {"Vzz_1e21_V_per_m2": -3.97, "asymmetry": 0.79, "isotope": "87Sr", "quadrupole_coupling_size_MHz": 29.3, "highest_NQR_line_MHz": 4.62}, "Si": {"Vzz_1e21_V_per_m2": 1.1, "asymmetry": 0.96}, "P1": {"Vzz_1e21_V_per_m2": 7.33, "asymmetry": 0.25}, "P2": {"Vzz_1e21_V_per_m2": 6.97, "asymmetry": 0.33}, "P3": {"Vzz_1e21_V_per_m2": 5.26, "asymmetry": 0.2}, "P4": {"Vzz_1e21_V_per_m2": 7.37, "asymmetry": 0.07}}}, "structure": {"cell": {"a": 9.253, "b": 16.032, "c": 7.284, "beta": 90.68}, "sites": [["Na", "4a", 0, 0.0712, 0], ["Na", "4a", 0.0854, 0.4231, 0.5352], ["Na", "4a", 0.0846, 0.2359, 0.699], ["Na", "4a", 0.301, 0.3542, 0.0236], ["Sr", "4a", 0.0038, 0.2608, 0.1962], ["Sr", "4a", 0.2892, 0.0264, 0.6943], ["Si", "4a", 0.2989, 0.1673, 0.3104], ["P", "4a", 0.0884, 0.0985, 0.4012], ["P", "4a", 0.2912, 0.3018, 0.4074], ["P", "4a", 0.2936, 0.1629, 0.9937], ["P", "4a", 0.5001, 0.0969, 0.4147]], "relaxed_in": "r²SCAN", "starting_structure": "a calculated one from the Materials Project"}, "ground_state": {"method": "r²SCAN", "program": "dft", "energy_above_hull_meV_per_atom": 0, "magnetic_order": "none"}, "notes_on_the_results": {"notes": ["Where the asymmetry is near 1, Vzz's sign and axis say little."]}, "run_times": {"this_property": ["r²SCAN single point with electric field gradients (22 atoms, 80 k-points): 22 s on 16 vCPUs (Intel Xeon)."]}}